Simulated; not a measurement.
{"formula": "CuAuGa2O4", "space_group": "P-6m2", "property": "effective masses", "method": {"name": "r²SCAN without spin–orbit coupling or phonons, as the bare bands' conductivity masses, averaged over each edge's carriers at 300 K", "program": "The DFT code and BoltzTraP2 26.3.1"}, "notes": ["A carrier's mass is the harmonic mean over directions.", "The distance to the next band is the least at one k-point, among the states within 0.1 eV of the edge.", "Spin–orbit coupling on its heavy atoms can change the masses markedly.", "The remaining notes are on the crystal's structure and ground state.", "r²SCAN binds monovalent Cu in oxides too weakly against divalent Cu and the metal, by about 0.1 eV for each Cu atom in our test against measurement. So it makes Cu₂O unstable against CuO and Cu, though the real one is stable.", "r²SCAN puts Cu's and Ag's filled d levels too high, so such a compound's gap is typically 0.8 to 1.5 eV too narrow, and can close."], "caution": "Some of these results are doubtful; see the notes after them.", "structure": {"cell": {"a": 2.986, "c": 11.879}, "sites": [["Cu", "1a", 0, 0, 0], ["Au", "1d", "1/3", "2/3", 0.5], ["Ga", "2i", "2/3", "1/3", 0.2402], ["O", "2g", 0, 0, 0.1556], ["O", "2h", "1/3", "2/3", 0.3236]], "relaxed_in": "r²SCAN", "starting_structure": "a calculated one from the Open Quantum Materials Database"}, "values": {"electron_mass_mₑ": 0.47, "electron_masses_by_direction_mₑ": {"in the ab plane": 0.56, "along c": 0.35}, "electron_density_of_states_mass_mₑ": 0.47, "effective_density_of_conduction_states_at_300_K_per_cm3": 8.2e+18, "conduction_bottom_at": "Γ", "distance_to_the_next_conduction_band_eV": 1.37, "hole_mass_mₑ": 0.73, "hole_masses_by_direction_mₑ": {"in the ab plane": 0.49, "along c": 29}, "hole_density_of_states_mass_mₑ": 4.6, "effective_density_of_valence_states_at_300_K_per_cm3": 2.5e+20, "valence_top_at": "L", "distance_to_the_next_valence_band_eV": 0.2}, "ground_state": {"method": "r²SCAN", "program": "dft", "energy_above_hull_meV_per_atom": 77, "magnetic_order": "none"}, "notes_on_the_results": {"notes": ["The gap of these bands, 0.68 eV, is well under HSE06's with spin–orbit coupling, 1.38, so their edges may be other states than the real ones, or have other shapes."], "on_the_method": {"known_error": "These bands' gap is far from HSE06's, which our tests don't cover, and a light band's mass can then be off by a factor of two or more."}}, "run_times": {"this_property": ["r²SCAN single point with band energies, 4 runs (8 atoms, 363 k-points): from 11 s (bands at 72 k-points) to 19 s (bands at 193 k-points) on 4 vCPUs (AMD EPYC), summing to 59 s.", "r²SCAN single point with band energies, 2 runs (8 atoms, 363 k-points, bands at 320 k-points): 9 to 12 s each on 16 vCPUs (AMD EPYC).", "BoltzTraP2, band interpolation and Boltzmann transport (8 atoms, 3 bands, 583 irreducible k-points): 83 s on 4 vCPUs (Intel Xeon).", "Together these used 15 vCPU-minutes."]}}